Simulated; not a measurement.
{"title": "Diffusion of La through θ-TaN, by Ta vacancies", "series": ["Guests in θ-TaN, on the Ta site", "La in conducting nitrides, on a metal's site"], "method": "Plane-wave PAW DFT in our DFT code, in a neutral periodic cell of the ideal crystal, of fixed size, at 0 K, with no zero-point energy or spin–orbit coupling. The learned potential PET-OMat-S 1.0 proposed starting structures, and gives none of the values. r²SCAN relaxed them with quicker settings: a 2×2×2 k-mesh, a smearing of 0.2 eV, coarser grids, larger cores for a host's late metals, and plane waves that fade out around 390 eV. r²SCAN's energies are single points at those structures, on a 6×6×6 mesh (interpolated from a coarser one) with that cutoff at 510 eV and a search for lower electronic and magnetic states, and are extrapolated from a smearing of 0.1 eV to none. PBEsol, RPBE and optB86b-vdW gave single points on the coarse mesh, with spin only where r²SCAN has moments and with those structures stretched to each one's own lattice, and take r²SCAN's correction for the mesh. Tantalum has 13 valence electrons.", "search": "The potential found 10 forms and tried 44 paths between them. r²SCAN then made 10 relaxations, screened the saddles that could matter by single points, and made 6 climbing-image elastic bands, from bent starts. No saddle's vibrations were calculated. The search allows one vacancy, within 5.2 Å of the guest, and at most one host atom on a wrong site, so it leaves out clusters of vacancies. This is diffusion through the perfect lattice, while in a real film grain boundaries are often much faster.", "definitions": "The migration barrier is the highest saddle of the lowest path found on which the guest can travel without end, over the defect's lowest form. The pair has to travel as a whole, so the vacancy must also get round the guest, or leave it and come back. A binding energy is positive where the two attract. The activation energies are the highest saddle over the lone guest on its site, with and without the cost of making the vacancy, and hold at low temperature while few guests are paired. But where a vacancy costs less than the binding energy, most guests on these sites are paired in equilibrium, so the one with equilibrium vacancies counts from the pair, and equals the migration barrier. Clusters aren't allowed for. A guest that prefers another sort of site has to pay that difference too. A removed host atom goes to a reservoir at either of two limits. Each is where the host meets that pure element (body-centred cubic Ta; N₂ gas) or, if that comes first, where the other element's vacancies cost nothing. Each method has its own limits, which are named as in r²SCAN. These are outer bounds, which ignore antisites, the host's other compounds and any that the guest would form. A relaxation volume is by how much the defect would swell the crystal at a fixed shape (which the bulk modulus also assumes), and directions are on the conventional cell's three axes.", "known_errors": "Against measurements, the main method's activation energies with equilibrium vacancies, taken at a pure element's chemical potential or midway between the two and not at these records' narrower limits, were 51% off on average (2.25 eV, and at worst 101% too high, for Mo in MoSi₂) for 10 cases in TiC, ZrC, NbC, NiAl, MoSi₂, TiSi₂, CoSi₂ and TiN, and 9 were too high. That misses our mark for the values. The other functionals erred alike. The cell's size and the search's limits explain a part. The rest, which wasn't tested, is probably that real samples are off stoichiometry, and diffuse by clusters of defects or along boundaries. So diffusion in a real film may be many decades faster. The barrier wasn't checked apart from the other terms. In tests, a final mesh 1.6 times as dense moved 9 barriers by 0.01 eV on average (0.4% of their size, and 0.03 eV at most), and 21 vacancies' formation energies by 0.03 eV on average (1.4% of their size, and 0.13 eV at most). Cells of twice the size moved 14 barriers by 0.09 eV on average (3.0% of their size, and 0.39 eV at most), and 12 vacancies' formation energies by 0.07 eV on average (2.3% of their size, and 0.29 eV at most). VASP in our DFT code's place moved 7 barriers by 0.01 eV on average (0.3% of their size, and 0.02 eV at most), and 4 vacancies' formation energies by 0.01 eV on average (0.3% of their size, and 0.02 eV at most). The search can miss a lower path or form. Of 53 routes that a test searched again, twice as hard and with other potentials, 4 ended with a saddle or a resting form over 0.1 eV lower, and 2 with one that much higher, by up to 23% of the barrier. Binding energies are less sure in proportion. The denser mesh moved 7 of them by 0.03 eV on average (9% of their size, and 0.06 eV at most), and the larger cells moved 10 by 0.04 eV (10%, and 0.14 eV at most).", "doubts": ["Some of these results are doubtful; see the notes after them."], "host": {"name": "θ-TaN", "structure": "WC type", "space_group": "P-6m2 (187)", "r²SCAN lattice constants, Å": [2.936, 2.936, 2.885], "r²SCAN bulk modulus, GPa": 357, "supercell": "128 sites, at least 11.54 Å from their images", "formation energy, eV per atom": {"r²SCAN": -1.33, "PBEsol": -1.33, "RPBE": -0.94, "optB86b-vdW": -1.33}, "r²SCAN mean Bader charges, e": {"Ta": 1.66, "N": -1.66}, "r²SCAN chemical potentials, in eV from the pure elements'": {"Ta-rich": {"Ta": 0.0, "N": -2.65}, "N-rich": {"Ta": -2.65, "N": 0.0}}}, "values": {"migration barrier, eV": {"r²SCAN": 4.33, "PBEsol": 4.43, "RPBE": 4.14, "optB86b-vdW": 4.28}, "vacancy's formation energy, eV": {"against pure Ta": {"r²SCAN": 3.66, "PBEsol": 3.68, "RPBE": 3.01, "optB86b-vdW": 3.66}, "Ta-rich": {"r²SCAN": 3.66, "PBEsol": 3.68, "RPBE": 3.01, "optB86b-vdW": 3.66}, "N-rich": {"r²SCAN": 1.0, "PBEsol": 1.01, "RPBE": 1.12, "optB86b-vdW": 0.99}}, "activation energy with equilibrium vacancies, eV": {"Ta-rich": {"r²SCAN": 6.06, "PBEsol": 6.12, "RPBE": 5.27, "optB86b-vdW": 6.02}, "N-rich": {"r²SCAN": 4.33, "PBEsol": 4.43, "RPBE": 4.14, "optB86b-vdW": 4.28}}, "binding energy of the lowest pair, eV": {"r²SCAN": 1.93, "PBEsol": 1.99, "RPBE": 1.88, "optB86b-vdW": 1.92}, "activation energy at a fixed concentration of vacancies, eV": {"r²SCAN": 2.41, "PBEsol": 2.44, "RPBE": 2.26, "optB86b-vdW": 2.36}, "r²SCAN binding energy of a pair 5.09 Å apart, partly with the quicker settings, eV": 0.24, "the path's highest hop that moves the guest": {"in which": "the guest moves 2.41 Å", "its top over the lowest pair, eV": {"r²SCAN": 1.02, "PBEsol": 1.31, "RPBE": 1.17, "optB86b-vdW": 1.23}}, "directions": "That barrier is for travel within the (0 0 1) plane or any equivalent. A vacancy that goes further than 5.2 Å from the guest wasn't tried, and might open more directions at that barrier.", "migration barrier in all three dimensions (an upper bound), eV": {"r²SCAN": 4.58, "PBEsol": 4.52, "RPBE": 4.31, "optB86b-vdW": 4.44}, "agreement": "r²SCAN, PBEsol, RPBE and optB86b-vdW put the migration barrier from 4.14 to 4.43 eV, a spread of 7% of r²SCAN's value."}, "rates": {"about": "Each is log₁₀ of a rate in s⁻¹, as ν exp(−E/kT) with that functional's energy. ν is 3.7 THz, the frequency in a sine-shaped well of the limiting hop's r²SCAN height, length and mass. That leaves out the entropy and the number of equivalent hops, which can add two or more decades, and an error of 0.1 eV is 0.75 decades at 400 °C.", "one pair's passages over the highest saddle": {"100 °C": {"r²SCAN": -45.9, "PBEsol": -47.2, "RPBE": -43.3, "optB86b-vdW": -45.3}, "400 °C": {"r²SCAN": -19.9, "PBEsol": -20.6, "RPBE": -18.4, "optB86b-vdW": -19.5}, "800 °C": {"r²SCAN": -7.8, "PBEsol": -8.2, "RPBE": -6.9, "optB86b-vdW": -7.6}}}, "the lowest form, in r²SCAN": {"form": "The guest is on a site of Ta, 0.34 Å from its centre. Empty site: Ta (2.5 Å from the guest).", "guest's nearest atoms' distances, Å": {"N": [2.32, 2.32, 2.32, 2.54, 2.54, 2.54]}, "guest's Bader charge, e": 1.42, "guest's Bader volume, Å³": 16.5, "guest's moment, μB": 0.0, "relaxation volume, Å³": 6.8, "atoms around the guest (x y z from it, Å)": "N -1.74 -1.00 -1.16; N 1.74 -1.00 -1.16; N 0.00 2.01 -1.16; N -1.53 -0.88 1.83; N 1.53 -0.88 1.83; N 0.00 1.77 1.83; Ta 1.53 -2.59 0.34; Ta -1.52 -2.59 0.34; Ta -3.00 -0.03 0.33; Ta 3.00 -0.03 0.34; Ta -1.48 2.62 0.34; Ta 1.48 2.62 0.34; Ta 0.00 0.00 3.21"}, "the highest saddle, in r²SCAN": {"on a hop in which": "an atom of Ta moves 2.79 Å", "that atom's nearest atoms' distances, Å": {"N": [1.99, 1.99, 2.36, 2.37, 2.55, 2.55], "Ta": [2.5]}, "guest's nearest atoms' distances, Å": {"N": [2.32, 2.32, 2.39, 2.39, 2.49, 2.49], "Ta": [2.9, 2.91, 2.94, 2.94]}, "guest's Bader charge, e": 1.44, "guest's Bader volume, Å³": 15.7, "guest's moment, μB": -0.03, "relaxation volume, Å³": 9.8, "atoms around the guest (x y z from it, Å)": "N -1.54 -0.57 -1.64; N -1.54 -0.57 1.64; N 1.70 -0.66 -1.55; N 1.70 -0.66 1.55; N 0.07 1.98 -1.52; N 0.07 1.98 1.52; Ta -2.89 0.24 0.00; Ta 1.66 -2.39 0.00; Ta 0.07 0.25 -2.93; Ta 0.07 0.25 2.93; Ta 3.07 0.22 0.00; Ta -1.42 2.78 0.00; Ta 1.52 2.73 0.00; N 0.19 -3.08 1.53; N 0.19 -3.08 -1.53"}, "path": {"about": "Energies here are r²SCAN's with the quicker settings, over form A, which is the lowest with the final ones. These hops can be repeated without end, and each round advances the guest by 2.54 Å along [1 -1 0] on average.", "forms": {"A": {"energy, eV": 0.0, "form": "The guest is on a site of Ta, 0.34 Å from its centre. Empty site: Ta (2.5 Å from the guest)."}, "B": {"energy, eV": 0.32, "form": "The guest is on a site of Ta, 0.27 Å from its centre. Empty site: Ta (2.7 Å from the guest)."}, "C": {"energy, eV": 1.69, "form": "The guest is on a site of Ta, 0.02 Å from its centre. Empty site: Ta (5.1 Å from the guest)."}}, "hops": [{"from": "B", "to": "C", "in which": "an atom of Ta moves 2.79 Å", "top, eV": 4.29}, {"from": "C", "to": "B", "in which": "an atom of Ta moves 2.79 Å", "top, eV": 4.29}, {"from": "B", "to": "B", "in which": "an atom of Ta moves 2.98 Å", "top, eV": 3.72}, {"from": "B", "to": "B", "in which": "the guest moves 2.41 Å", "top, eV": 1.11}]}, "notes_on_the_results": {"doubts": ["In r²SCAN the guest and a vacancy on the Ta sites still attract by 0.24 eV when 5.09 Å apart. If that comes from the cell's size, that site's solution, binding and activation energies are off by up to as much.", "The final run for another saddle fell 0.11 eV into another electronic or magnetic state, and the atoms weren't relaxed again.", "The final run for the lone guest fell 0.11 eV into another electronic or magnetic state, and the atoms weren't relaxed again."]}, "run_times": ["r²SCAN relaxation of the perfect supercell, in our DFT code (128 atoms): 56 s on 16 vCPUs (AMD EPYC).", "r²SCAN single points at the full cutoff, on the fine mesh with a search for lower electronic states, and on the coarse mesh, in our DFT code, 2 runs (127 to 128 atoms): 532 to 1,585 s each on 16 vCPUs (AMD EPYC).", "single points in PBEsol, RPBE, optB86b-vdW, in our DFT code, 2 runs (127 to 128 atoms): 117 to 940 s each on 8 vCPUs (AMD EPYC).", "relaxations of a reference crystal or molecule in each functional, in our DFT code, 8 runs (1 to 4 atoms): 5 to 32 s each on 8 vCPUs (AMD EPYC).", "a search for forms and paths with the learned potential PET-OMat-S 1.0, which only proposes structures (127 atoms): 454 s on 8 vCPUs (AMD EPYC).", "a stretch of the search for the lowest path, which is many r²SCAN relaxations and elastic bands, in our DFT code (127 atoms): 162 s on one H100.", "r²SCAN single points at the full cutoff, on the fine mesh with a search for lower electronic states, and on the coarse mesh, in our DFT code, 5 runs (127 to 128 atoms): 67 to 88 s each on one H100.", "single points in PBEsol, RPBE, optB86b-vdW, in our DFT code, 2 runs (127 to 128 atoms): 39 to 92 s each on one H100.", "a search for single sites' forms with the learned potential PET-OMat-S 1.0, which only proposes structures, 2 runs (127 to 128 atoms): 67 to 508 s each on 4 vCPUs (AMD EPYC).", "r²SCAN relaxations of one site, in our DFT code, 2 runs (127 to 128 atoms): 97 to 99 s each on 8 vCPUs (AMD EPYC, AMD EPYC 9755)."]}